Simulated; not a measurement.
{"formula": "NbIr", "space_group": "P4/mmm", "property": "the elastic constants, and the bulk, shear and Young's moduli, in HSE06", "method": {"name": "small strains in HSE06, starting from the crystal as relaxed in HSE06", "program": "dft", "run_in": "HSE06", "as_run": ["The DFT code strained the relaxed crystal in HSE06. Its stresses are corrected for a coarse k-mesh by runs of r²SCAN. r²SCAN has next to no gap there, so that correction is rough."], "in_general": "The crystal is relaxed in HSE06, with D3 dispersion if its ground state is in HSE06+D3 or has layers, chains or molecules, and strained slightly along each independent direction, in its magnetic order. Each cell's atoms are relaxed on a coarse k-mesh, and r²SCAN's change of stress on a fine one corrects for that, except in magnetic, correlated or nearly gapless insulators. The moduli are Hill's means at 0 K. The DFT code relaxes the crystal and each strained cell's atoms, and gives the stresses. Our own scripts combine them and fit the constants.", "caveats": ["Those differ slightly, which adds to the error of any difference between the runs, and can by itself fail a check."]}, "caution": "Some of these results are doubtful; see the notes after them.", "structure": {"cell": {"a": 2.846, "c": 3.859}, "sites": [["Nb", "1a", 0, 0, 0], ["Ir", "1d", 0.5, 0.5, 0.5]], "relaxed_in": "HSE06", "starting_structure": "a measured one from the Crystallography Open Database"}, "values": {"bulk_modulus_in_HSE06_in_GPa": 289, "shear_modulus_in_HSE06_in_GPa": 113, "Young's_modulus_in_HSE06_in_GPa": 300}, "notes_on_the_results": {"notes": ["The DFT code strained the relaxed crystal in HSE06. Its stresses are corrected for a coarse k-mesh by runs of r²SCAN. r²SCAN has next to no gap there, so that correction is rough.", "Elastic constants in GPa (atoms relaxed under strains of about 2%, x along a and y in the plane of a and b): C₁₁ = 474, C₁₂ = 175, C₁₃ = 199, C₃₃ = 514, C₄₄ = 136, C₆₆ = 49.0.", "A polycrystal, by Hill's mean: bulk modulus 289 GPa, shear modulus 113 GPa, Young's modulus 300 GPa, Poisson's ratio 0.33.", "With 1,944 k-points on the coarse mesh in place of 1,372, the bulk and shear moduli are 289 and 116 GPa, and single strains' stiffnesses move by up to 6%.", "Held at the hybrid's lattice and not its own, and with its atoms relaxed, r²SCAN gives a bulk modulus of 293 GPa and a shear modulus of 115 GPa."], "on_the_method": {"caveats": ["With 1,944 k-points on the coarse mesh in place of 1,372, the bulk and shear moduli are 289 and 116 GPa, and single strains' stiffnesses move by up to 6%."]}}, "run_times": {"this_calculation": ["r²SCAN relaxation in a fixed cell for the elastic constants, 5 runs (2 atoms, 17,661 k-points, 1 step): 5 to 23 s each on 16 vCPUs (AMD EPYC), summing to 61 s.", "HSE06 relaxation in a fixed cell for the elastic constants, 4 runs (2 atoms, 1,372 k-points, 1 step): 32 to 59 s each on 16 vCPUs, summing to 3.3 min.", "r²SCAN single point for the elastic constants, 8 runs (2 atoms): from 8 s (1,372 k-points) to 17 s (1,944 k-points) on 4 vCPUs (Intel Xeon), summing to 91 s.", "r²SCAN single point for the elastic constants, 2 runs (2 atoms, 17,661 k-points): 16 to 40 s each on 16 vCPUs (AMD EPYC).", "r²SCAN single point for the elastic constants, 2 runs (2 atoms, 17,661 k-points): 46 to 47 s each on 4 vCPUs (Intel Xeon).", "HSE06 single point for the elastic constants, 4 runs (2 atoms, 1,944 k-points): 71 s to 1.9 min each on 16 vCPUs (AMD EPYC), summing to 5.7 min.", "Together these used 3.1 vCPU-hours."]}}